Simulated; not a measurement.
{"formula": "BaH2", "space_group": "P6_3/mmc", "property": "Seebeck coefficient against doping and temperature", "of": {"carriers": "holes"}, "method": {"name": "Boltzmann equation at a constant relaxation time, on HSE06's bands with spin–orbit coupling, as our own script fitted them to its levels and r²SCAN's", "program": "The DFT code and BoltzTraP2 26.3.1", "known_error": "In our only tests with gaps over 1 eV in r²SCAN, on three oxides and TiCoSb, whose gaps reach 2.2 eV, it fell short of all 14 measured coefficients, typically by a third."}, "notes": ["BoltzTraP2 interpolated the bands from 114 k-points that symmetry leaves distinct, and misses further points near the edges by about 2 meV.", "Each mass is that of one parabolic band with as many holes and the same conductivity or Seebeck coefficient.", "The values without an axis are for grains of all orientations side by side.", "While one sign of carrier conducts, the coefficient depends on how the relaxation time changes with energy, and not on its length. The second set of values has scattering in proportion to the density of states, which in doped crystals missed measurements by more, nearly always falling short, and sometimes had the wrong sign.", "The highest power factor is sought among the dopings of 10¹⁷ to 10²¹ per cm³ that give the coefficient the carriers' own sign, and leave the Fermi level within 0.5 eV of the gap.", "Doping only moves the Fermi level in the static crystal's bands, which is crude at 10²¹ per cm³. Phonon drag and polarons are left out, and whether the crystal can be so doped or so heated isn't calculated.", "The remaining notes are on the crystal's structure and ground state.", "The gap in r²SCAN is typically 20 to 30% too narrow, by our tests."], "values": {"net_doping_per_cm3": [1e+18, 1e+19, 1e+20, 1e+21], "seebeck_coefficient_microvolt_per_K": {"300 K": [439, 244, 80, 23], "600 K": [519, 322, 138, 45], "900 K": [568, 371, 182, 65]}, "seebeck_coefficient_with_scattering_by_density_of_states_microvolt_per_K": {"300 K": [403, 211, 58, -12], "600 K": [482, 286, 105, -17], "900 K": [525, 328, 138, -8]}, "seebeck_coefficient_by_axis_microvolt_per_K": {"a": {"300 K": [438, 243, 79, 23], "600 K": [518, 320, 137, 45], "900 K": [566, 369, 180, 66]}, "c": {"300 K": [471, 274, 99, 28], "600 K": [553, 355, 165, 45], "900 K": [603, 405, 212, 61]}}, "conductivity_over_relaxation_time_1e18_per_ohm_m_s": {"300 K": [0.073, 0.73, 6.9, 46], "600 K": [0.07, 0.69, 6.7, 45], "900 K": [0.066, 0.66, 6.3, 44]}, "conductivity_over_relaxation_time_by_axis_1e18_per_ohm_m_s": {"a": {"300 K": [0.11, 1.1, 9.9, 62], "600 K": [0.1, 0.99, 9.5, 61], "900 K": [0.094, 0.93, 8.9, 60]}, "c": {"300 K": [0.0077, 0.08, 1.0, 13], "600 K": [0.0095, 0.097, 1.1, 12], "900 K": [0.011, 0.11, 1.1, 11]}}, "fermi_level_below_the_valence_band_top_eV": {"300 K": [-0.07, -0.01, 0.11, 0.5], "600 K": [-0.19, -0.07, 0.09, 0.48], "900 K": [-0.33, -0.15, 0.06, 0.46]}, "conductivity_mass_in_electron_masses": {"300 K": [0.39, 0.39, 0.41, 0.62], "600 K": [0.4, 0.41, 0.42, 0.63], "900 K": [0.43, 0.43, 0.45, 0.65]}, "seebeck_mass_in_electron_masses": {"300 K": [0.65, 0.65, 0.6, 0.77], "600 K": [0.61, 0.61, 0.59, 0.75], "900 K": [0.6, 0.59, 0.59, 0.75]}, "highest_power_factor_over_relaxation_time_1e10_W_per_m_K2_s": {"300 K": 5.3, "600 K": 13, "900 K": 21}, "doping_at_that_power_factor_per_cm3": {"300 K": 4e+19, "600 K": 8e+19, "900 K": 2e+20}, "seebeck_coefficient_at_that_power_factor_microvolt_per_K": {"300 K": 145, "600 K": 152, "900 K": 151}, "gap_of_these_bands_eV": 2.66}, "structure": {"cell": {"a": 4.439, "c": 5.995}, "sites": [["Ba", "2c", "1/3", "2/3", 0.25], ["H", "2a", 0, 0, 0], ["H", "2d", "1/3", "2/3", 0.75]], "relaxed_in": "r²SCAN", "starting_structure": "a calculated one from the Materials Cloud three-dimensional crystals database, as copied in the data set Massive Atomic Diversity"}, "ground_state": {"method": "r²SCAN", "program": "dft", "energy_above_hull_meV_per_atom": 20, "magnetic_order": "none"}, "notes_on_the_results": {"notes": ["The bands are r²SCAN's, corrected by a fit to HSE06's own levels at 63 k-points. Near the edges the fit misses a point that is left out of it by about 1 meV, on average.", "The bands have a gap of 2.66 eV, against a gap of 2.28 eV in r²SCAN with spin–orbit coupling.", "Within 0.3 eV of their top, the valence bands have maxima at Γ (one valley).", "The remaining notes are on the crystal's structure and ground state.", "The crystal lies 20 meV per atom above another structure of this formula, a measured one (COD 8103886) in space group Pnma."]}, "run_times": {"this_property": ["r²SCAN+SOC single point with band energies, 3 runs (6 atoms, 100 k-points): from 8 s (bands at 15 k-points) to 15 s (bands at 32 k-points) on 4 vCPUs (Intel Xeon), summing to 37 s.", "r²SCAN+SOC single point with band energies (6 atoms, 100 k-points, bands at 74 k-points): 15 s on 16 vCPUs (Intel Xeon).", "Gaussian-process model of a hybrid's correction to the bands, 3 runs: 1 to 2 s each on 4 vCPUs (AMD EPYC), summing to 4 s.", "HSE06+SOC single point with band energies, 2 runs (6 atoms, 100 k-points, light settings): 38 s (bands at 28 k-points) and 45 s (bands at 20 k-points) on 16 vCPUs (Intel Xeon).", "BoltzTraP2, band interpolation and Boltzmann transport (6 atoms, 6 bands, 114 irreducible k-points): 6 s on 4 vCPUs (AMD EPYC).", "BoltzTraP2, band interpolation and search for valleys (6 atoms, 6 bands, 114 irreducible k-points): 4 s on 4 vCPUs (AMD EPYC).", "Together these used 30 vCPU-minutes."]}}